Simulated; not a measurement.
{"formula": "Sr3Al4O9", "space_group": "P-1", "property": "surface energy and band edges", "of": {"face": "(0 0 1)", "termination": "Al, with 3 O at 0.22 Å beneath it as cut"}, "method": {"name": "r²SCAN on a slab, with HSE06 for the band edges that are marked so", "program": "dft", "known_error": "In our tests on ten faces, ionisation energies were on average 0.4 eV off in HSE06 and 0.8 in r²SCAN, and up to 1.1 and 1.7 too low (MgO), and seven faces' affinities 0.3 and 0.4 eV off on average, and up to 0.9 and 1.2; the surface energy is untested."}, "notes": ["The band edges are the crystal's own, and leave out the face's states in the gap.", "The cut breaks 7.9 Sr–O (2.54 to 2.81 Å) and 4.0 Al–O (1.75 Å) bonds per nm², for the two new faces together.", "The slab is bare and stoichiometric. A learned potential (PET-OMat) chose its cut and starting positions, from which r²SCAN relaxed it, with its middle held. A reconstruction may have been missed.", "The remaining notes are on the crystal's structure and ground state.", "The gap in r²SCAN is typically 20 to 30% too narrow, by our tests."], "values": {"surface_energy_J_per_m2": 1.15, "ionisation_energy_eV": 6.02, "electron_affinity_eV": 1.49, "ionisation_energy_hse06_eV": 6.76, "electron_affinity_hse06_eV": 1.2, "gap_at_face_eV": 3.62, "filled_surface_states_above_valence_top_eV": 0.71, "empty_surface_states_below_conduction_bottom_eV": 0.2, "tensile_surface_stress_averaged_over_directions_N_per_m": 0.7, "outer_atoms_move_out_from_slab_middle_A": {"Al": -0.25}}, "structure": {"cell": {"a": 6.631, "b": 7.902, "c": 9.542, "alpha": 84.87, "beta": 73.1, "gamma": 73.84}, "sites": [["Sr", "2i", 0.0526, 0.0564, 0.1901], ["Sr", "2i", 0.1812, 0.5686, 0.1693], ["Sr", "2i", 0.3081, 0.2129, 0.4568], ["Al", "2i", 0.2556, 0.7386, 0.4395], ["Al", "2i", 0.3306, 0.5546, 0.7354], ["Al", "2i", 0.3986, 0.1757, 0.8008], ["Al", "2i", 0.4335, 0.8121, 0.9189], ["O", "2i", 0.0265, 0.8097, 0.3748], ["O", "2i", 0.2056, 0.7211, 0.6301], ["O", "2i", 0.2137, 0.3771, 0.7786], ["O", "2i", 0.2586, 0.0194, 0.8881], ["O", "2i", 0.297, 0.6557, 0.901], ["O", "2i", 0.3024, 0.2384, 0.1959], ["O", "2i", 0.3904, 0.5237, 0.3621], ["O", "2i", 0.4152, 0.8036, 0.1064], ["O", "2i", 0.4347, 0.8818, 0.3816]], "relaxed_in": "r²SCAN", "starting_structure": "a guess, made by putting other elements into another crystal's structure, and relaxing or resizing it with learned potentials", "slab": {"atoms": 96, "thickness_A": 27.4, "surface_cell": {"a": 6.63, "b": 7.9, "gamma": 73.8}}}, "ground_state": {"method": "r²SCAN", "program": "dft", "energy_above_hull_meV_per_atom": 0, "magnetic_order": "none"}, "run_times": {"this_property": ["The learned potential PET-OMat, first guess at the structure, which DFT may not use (32 atoms): 13 s on 4 vCPUs (AMD EPYC).", "The learned potential PET-OMat, screening and relaxations of candidate slabs, 4 runs: from 2.4 min (at most 128 atoms, 1 face) to 14 min (at most 128 atoms, 16 faces) on 16 vCPUs, summing to 28 min.", "r²SCAN relaxation in a fixed cell, 6 runs (cell with vacuum): from 27 s (64 atoms, 9 k-points, 5 steps) to 70 s (96 atoms, 6 k-points, 6 steps) on 16 vCPUs (AMD EPYC), summing to 5.1 min.", "r²SCAN single point, 13 runs: from 9 s (32 atoms, 36 k-points) to 87 s (96 atoms, 9 k-points, cell with vacuum) on 16 vCPUs (AMD EPYC), summing to 7.5 min.", "r²SCAN single point with band energies, 3 runs (96 atoms, cell with vacuum): from 81 s (9 k-points, bands at 17 k-points) to 2.4 min (12 k-points, bands at 17 k-points) on 16 vCPUs (AMD EPYC), summing to 6.1 min.", "r²SCAN single point with band energies, 2 runs (32 atoms, bands at 1 k-point): 14 s (18 k-points) and 17 s (12 k-points) on 4 vCPUs (AMD EPYC).", "HSE06 single point with band energies (32 atoms, 12 k-points, bands at 1 k-point): 25 s on 16 vCPUs (AMD EPYC).", "HSE06 single point, 3 runs (64 atoms, 4 k-points, cell with vacuum): 14 to 33 min each on 16 vCPUs (AMD EPYC), summing to 62 min.", "Together these used 29 vCPU-hours.", "These runs were for 3 cuts of its faces together."]}}